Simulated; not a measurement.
{"formula": "Sc3Pt12Al", "space_group": "P4/mmm", "property": "orbital make-up of the electronic states", "method": {"name": "r²SCAN, with Löwdin's projections of the states", "program": "our DFT code", "known_error": "In our tests on 61 crystals, our DFT code and VASP agreed within 0.05 eV on a centre and 1 point on a share nine times in ten, but another choice of orbitals often changes a share by 10 to 60% of itself, and typically moves a centre by 0.1 eV, or by 0.3 for an early metal's d and 0.7 for a metal's p."}, "notes": ["Our DFT code projects the states on free atoms' orbitals, made orthogonal by Löwdin's method, and our own script averages over energy, so counts and shares are approximate.", "A shell's centre is the mean energy of the middle 80% of its filled states, over all its element's atoms, and its marks are the means around their 10% and 90% points. Its count includes its share of the bonds, so a formally empty shell has one too.", "Energies are from the Fermi level, and states are counted down to −12 eV, or −17 for Sc 3d and Al 3p. A shell may have gaps between its marks, so its centre is a mean and needn't be a level. Weight in a distant band can pull a mark far out, and the centre too.", "Densities of states are of both spins, and are converged to about 5%, except beside narrow peaks and in dips. Those at the Fermi level are averaged over about 0.1 eV, so beside a steep edge they take in its tail.", "The rest of the states lies in shells that aren't named, such as most elements' outer s, or in no orbital, as between the atoms. Most metals' empty p shells aren't projected on, so their neighbours' counts and shares take in part of that weight.", "The d shell of Sc is wide enough to take in part of the neighbours' states, so its weight in the filled states and at the Fermi level can be too high.", "These states are calculated without spin–orbit coupling, which would split Pt 5d."], "values": {"filled_shells": {"Sc 3d": {"electrons_per_atom": 1.9, "centre_eV": -3.11, "lower_mark_eV": -5.9, "upper_mark_eV": -0.6}, "Pt 5d": {"electrons_per_atom": 9.0, "centre_eV": -3.45, "lower_mark_eV": -5.7, "upper_mark_eV": -1.2}, "Al 3p": {"electrons_per_atom": 2.1, "centre_eV": -4.98, "lower_mark_eV": -7.8, "upper_mark_eV": -1.3}}, "states_at_the_fermi_level_per_eV_per_atom": 0.67, "mean_states_per_eV_per_atom_in_ranges_from_the_fermi_level": {"−1.5 to 0 eV": 0.77, "−0.3 to 0 eV": 0.72, "0 to 0.3 eV": 0.51, "0 to 1.5 eV": 0.2}, "shares_at_the_fermi_level_percent": {"Pt 5d": 86, "Sc 3d": 4, "Al 3p": 1, "the rest": 9}, "states_at_the_fermi_level_per_eV_per_atom_of_its_element": {"Sc 3d": 0.16, "Pt 5d": 0.76, "Al 3p": 0.087}}, "structure": {"cell": {"a": 3.962, "c": 15.78}, "sites": [["Sc", "1a", 0, 0, 0], ["Sc", "2g", 0, 0, 0.2529], ["Pt", "1c", 0.5, 0.5, 0], ["Pt", "1d", 0.5, 0.5, 0.5], ["Pt", "2h", 0.5, 0.5, 0.2535], ["Pt", "4i", 0, 0.5, 0.1265], ["Pt", "4i", 0, 0.5, 0.3801], ["Al", "1b", 0, 0, 0.5]], "relaxed_in": "r²SCAN", "starting_structure": "a calculated one from the Alexandria database"}, "ground_state": {"method": "r²SCAN", "program": "our DFT code", "energy_above_hull_meV_per_atom": 3, "magnetic_order": "none"}, "notes_on_the_results": {"notes": ["Within 1.5 eV of the Fermi level the density of states, per eV and atom and averaged over about 0.1 eV, is highest (0.95) at the lower end of that range. Within 1.5 eV of the Fermi level it is lowest (0.057) at +0.85 eV."]}, "run_times": {"this_property": ["Our DFT code, r²SCAN single point with density of states (16 atoms, 243 k-points, 1,445-point k-mesh for the density of states): 64 s on 16 vCPUs (Intel Xeon)."]}}